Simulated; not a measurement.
{"formula": "C12H10Cl2Cu2N2", "space_group": "P2_1/c", "property": "effective masses", "method": {"name": "r²SCAN+rVV10 without spin–orbit coupling or phonons, as the bare bands' conductivity masses, averaged over each edge's carriers at 300 K", "program": "The DFT code and BoltzTraP2 26.3.1"}, "notes": ["The layers lie in the ab plane.", "A carrier's mass is the harmonic mean over directions.", "The distance to the next band is the least at one k-point, among the states within 0.1 eV of the edge.", "A density-of-states mass gives the effective density of states at 300 K, and can lie under the conductivity mass where a band isn't parabolic.", "Values are capped at 50 mₑ. A heavier mass is only rough, and the interpolation's noise can make it far too light.", "Coordinates of k are in the reciprocal axes of the conventional cell.", "The remaining notes are on the crystal's structure and ground state.", "r²SCAN binds monovalent Cu in halides too weakly against divalent Cu and the metal, by 0.3 to 0.5 eV for each Cu atom in our tests against measurement. So it makes the real CuCl, CuBr and CuI unstable, and halides with less Cu too stable.", "r²SCAN+rVV10 puts Cu's and Ag's filled d levels too high, so such a compound's gap is typically 0.6 to 1.1 eV too narrow, and can close."], "caution": "Some of these results are doubtful; see the notes after them.", "structure": {"cell": {"a": 3.643, "b": 14.876, "c": 10.673, "beta": 93.97}, "sites": [["N", "4e", 0.1864, 0.1884, 0.4773], ["H", "4e", 0.0985, 0.7076, 0.1943], ["H", "4e", 0.1564, 0.6281, 0.6738], ["H", "4e", 0.2311, 0.0075, 0.1259], ["H", "4e", 0.42, 0.1508, 0.1902], ["H", "4e", 0.4623, 0.1839, 0.6523], ["Cu", "4e", 0.2415, 0.0601, 0.4479], ["C", "4e", 0.0152, 0.2418, 0.3892], ["C", "4e", 0.0182, 0.6665, 0.5983], ["C", "4e", 0.0935, 0.0296, 0.0378], ["C", "4e", 0.125, 0.1246, 0.0124], ["C", "4e", 0.3031, 0.1803, 0.1034], ["C", "4e", 0.3279, 0.2284, 0.583], ["Cl", "4e", 0.2951, 0.5013, 0.1628]], "relaxed_in": "r²SCAN+rVV10", "starting_structure": "a measured one from the Crystallography Open Database"}, "values": {"electron_mass_mₑ": 8.7, "electron_masses_by_direction_mₑ": {"along b": 5.7, "at 9° from [10−1]": 11, "at 27° from the normal to the bc plane": 13}, "electron_mass_within_layers_mₑ": 7.8, "electron_density_of_states_mass_mₑ": 11, "effective_density_of_conduction_states_at_300_K_per_cm3": 9.5e+20, "conduction_bottom_at": "zone-boundary point k = (0.5, 0, 0)", "distance_to_the_next_conduction_band_eV": 0.0, "hole_mass_mₑ": 8.7, "hole_masses_by_direction_mₑ": {"along a": 4.0, "along b": 12, "normal to the ab plane": "over 50"}, "hole_mass_within_layers_mₑ": 5.9, "hole_density_of_states_mass_mₑ": 7.1, "effective_density_of_valence_states_at_300_K_per_cm3": 4.7e+20, "valence_top_at": "Γ", "distance_to_the_next_valence_band_eV": 0.0}, "ground_state": {"method": "r²SCAN+rVV10", "program": "dft", "energy_above_hull_meV_per_atom": 240, "magnetic_order": "none"}, "notes_on_the_results": {"notes": ["Holes, whose edge lies at Γ: 3.99 mₑ along a, 11.5 along b and 120 normal to the ab plane, with a harmonic mean of 8.67. Within the layers the mass runs from 3.99 mₑ along a to 11.5 along b, with a harmonic mean of 5.92. Their density-of-states mass, with all bands and valleys, is 7.09 mₑ. At the edge's own wavevector, the next band lies 0.02 eV lower. Among the states within 0.1 eV of the edge, that vertical distance falls to zero.", "The gap of these bands, 0.83 eV, is well under HSE06's with spin–orbit coupling, 1.81, so their edges may be other states than the real ones, or have other shapes.", "The remaining notes are on the crystal's structure and ground state.", "Its volume ends 6% smaller than in the measured structure from which it began. The calculation leaves out thermal and zero-point expansion."], "on_the_method": {"known_error": "We have no test on bands as narrow as its electrons' and holes', whose masses depend strongly on the functional, and whose real carriers often hop as small polarons."}}, "run_times": {"this_property": ["r²SCAN+rVV10 single point with band energies, 6 runs (56 atoms, 56 k-points): from 15 s (bands at 1 k-point) to 52 s (bands at 259 k-points) on 16 vCPUs (AMD EPYC), summing to 3.8 min.", "BoltzTraP2, band interpolation and Boltzmann transport (56 atoms, 10 bands, 502 irreducible k-points): 4 s on 4 vCPUs (AMD EPYC).", "Together these used 62 vCPU-minutes."]}}